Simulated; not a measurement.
{"formula": "Ba2ZnMoO6", "space_group": "Fm-3m", "property": "electric field gradients and quadrupole couplings", "method": {"name": "r²SCAN", "program": "dft", "known_error": "In our tests on 74 crystals, 83 quadrupole couplings of various elements lay typically 10% from the measured ones, and within 25% four times in five, though small ones can be far off."}, "notes": ["The gradients are for atoms at rest. Vzz is the tensor's principal value of largest size. A coupling is the size of eQVzz/h, for the isotope's tabulated quadrupole moment Q (Stone, IAEA, INDC(NDS)-0833, 2021).", "The remaining notes are on the crystal's structure and ground state.", "The gap in r²SCAN is typically 20 to 30% too narrow, by our tests."], "structure": {"cell": {"a": 8.111}, "sites": [["Ba", "8c", 0.25, 0.25, 0.25], ["Zn", "4a", 0, 0, 0], ["Mo", "4b", 0.5, 0.5, 0.5], ["O", "24e", 0.2626, 0, 0]], "relaxed_in": "r²SCAN", "starting_structure": "a calculated one from the Materials Cloud three-dimensional crystals database, as copied in the data set Massive Atomic Diversity"}, "values": {"sites": {"Ba": {"Vzz_1e21_V_per_m2": 0.0}, "Zn": {"Vzz_1e21_V_per_m2": 0.0}, "Mo": {"Vzz_1e21_V_per_m2": 0.0}, "O": {"Vzz_1e21_V_per_m2": 2.98, "asymmetry": 0.0, "Vzz_axis": "along ⟨100⟩ (along its bonds to Mo and Zn)", "isotope": "17O", "quadrupole_coupling_size_MHz": 1.84, "highest_NQR_line_MHz": 0.553}}}, "ground_state": {"method": "r²SCAN", "program": "dft", "energy_above_hull_meV_per_atom": 0, "magnetic_order": "none"}, "notes_on_the_results": {"notes": ["By Löwdin's projections, O's p orbital along the axis of Vzz holds 1.64 electrons, and the two across it 1.66 each on average. These counts move charge from anions to cations, so they compare only between sites with like neighbours, and to about 0.03 electron. So small an imbalance says little about the gradient."]}, "run_times": {"this_property": ["r²SCAN single point with electric field gradients (10 atoms, 7×7×7 k-mesh): 5 s on 4 vCPUs (AMD EPYC).", "r²SCAN single point (10 atoms, 7×7×7 k-mesh): 5 s on 4 vCPUs (AMD EPYC).", "Together these used 40 vCPU-seconds."]}}